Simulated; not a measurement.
{"material": "amorphous SiO₂/largely crystalline HfO₂ with an oxide layer of 75% Ac and 25% Y", "family": "dipole layers between amorphous silica and largely crystalline hafnia", "design": {"dopant": "Y", "codopant": "Ac", "share": 75}, "added_cations_1e14_per_cm2": {"Ac": 5.44, "Y": 1.81}, "method": "Learned potentials made this structure. NEP89 quenched the two films, and PET-MAD relaxed them, and then, with every mass set to 25 u, melted the middle of the stack at 5000 K, held it at 3200 K for 4.5 ps, cooled it to 1400 K in 9 ps and then to 100 K, and relaxed it. r²SCAN at 500 eV (PAW, Γ point, dipole correction) then relaxed it for up to 12 steps, towards 0.12 eV/Å. Atoms tagged 0 stayed where the potentials put them, and those tagged 2 moved as one body. The undoped stacks' and crystalline oxides' values were calculated beforehand in the DFT code, with the same PAW files. A threshold shift is the vacuum step of a blank, which is the same stack with a layer of HfO₂, less this stack's.", "check_against_measurements": "This method missed its check: for six elements, differences between mean shifts were 0.32 V off, where 0.25 was allowed and predicting no change gives 0.44. That supports a large change's direction, and not its size. The other quantities are unchecked. No measured shift was compared for Ac. Measured with Y alone, in other stacks: −0.14 V for 0.1 nm of its oxide, and −0.22 V for 0.7 nm (Zheng et al., IEEE Transactions on Electron Devices, 2022).", "limits": "There is no silicon channel, gate metal or fixed charge, and the layer was put at the interface by hand. The potentials have no explicit long-range electrostatics. PET-MAD's energies favour large dipoles more than r²SCAN's do, so it probably exaggerates differences between layers. The slab's free faces can set its gap. The melt's height is fixed by an assumed volume for each oxide, which the added thickness mostly repeats.", "note": "This is one small glass. Its step scatters from glass to glass by 0.6 to 1.2 V, depending on the layer, so only the mean of many is a prediction. A state's shares are as the DFT code divides it among the atoms, and another division would give other shares.", "zero_of_the_shifts": "The blank only adds HfO₂ to HfO₂, which should shift nothing, yet its vacuum step lies 0.26 ± 0.05 V from that of the stack with no layer, for an unknown cause. So the zero of these shifts is unsure by about that much, and those from the blank were mostly more negative than the measured ones.", "threshold_shift_of_all_cells_V": {"mean": -0.555, "standard_error": 0.07, "cells": 128, "mean_from_the_stack_with_no_layer": -0.291}, "r2SCAN": {"vacuum_step_hafnia_less_silica_eV": -1.093, "slab_gap_eV": 4.355, "highest_filled_state_shares": {"O": 0.95, "Si": 0.0, "Hf": 0.01, "Ac": 0.02, "Y": 0.01}, "lowest_empty_state_shares": {"O": 0.41, "Si": 0.0, "Hf": 0.58, "Ac": 0.0, "Y": 0.0}, "threshold_shift_V": -0.769, "largest_force_left_eV_per_angstrom": 0.284, "dopants": {"Ac": {"effective_coordination_number": 5.78, "oxygen_bond_angstrom": 2.554, "share_of_its_oxygens_on_Si": 0.59, "share_of_its_oxygens_on_Hf": 0.44}, "Y": {"effective_coordination_number": 4.44, "oxygen_bond_angstrom": 2.199, "share_of_its_oxygens_on_Si": 0.22, "share_of_its_oxygens_on_Hf": 0.78}}, "Si_O_Si_bridges": 40, "oxygens_on_one_Si": 16, "O_O_bonds": 0}, "structure_from_the_learned_potentials": {"cell_angstrom": [10.5, 10.5, 29.0], "elements": "O O O O Si O Si O O O O O Si O O Si Si Si O Si Si O O O Si O Si O O Si O O O Si O O O O O Si Si O O Si O O O O O Si Si O O O O O O Si Si O Si O O O Si Si O O Si O O Si O Hf Hf O O O O O O O O O O O O Hf O O Hf Hf O O O Hf Hf O O Hf O Hf Hf O Hf Hf Hf Hf O O Hf O Hf O O O O O O O O O O Hf O O O O Hf Hf Hf Hf O O O O Hf O Hf O O Hf O O O O O O Ac Ac O O O Y Y Ac O O Ac Ac O O O Ac", "tags": "01001111001000010100011011110001001000001110110010001011111100011010110121211222221112211222122211121112112111222212111121112122211212222221211111111111111111111111", "positions_angstrom": [[7.958, 3.794, 7.382], [6.131, 8.624, 9.833], [5.118, 6.359, 5.082], [9.864, 5.05, 5.832], [2.929, 9.661, 9.353], [0.769, 3.222, 9.571], [6.761, 9.063, 15.406], [6.921, 7.321, 11.9], [9.252, 0.925, 7.534], [0.346, 1.408, 5.401], [3.572, 4.105, 13.773], [6.62, 9.999, 7.396], [1.799, 3.466, 8.345], [5.679, 4.941, 7.171], [5.818, 0.955, 5.223], [3.766, 8.085, 14.627], [1.825, 1.175, 6.078], [6.465, 7.077, 10.332], [1.164, 7.209, 6.289], [4.845, 2.131, 5.774], [5.746, 4.946, 5.538], [6.338, 3.662, 9.443], [4.845, 1.842, 10.702], [1.703, 10.051, 6.084], [3.245, 2.103, 10.332], [2.566, 9.202, 14.638], [7.82, 7.096, 13.23], [5.629, 4.014, 12.031], [5.318, 7.782, 7.412], [0.31, 5.913, 6.863], [3.46, 8.271, 5.737], [4.052, 7.609, 13.112], [8.858, 8.914, 8.563], [5.643, 9.071, 8.345], [10.061, 7.25, 10.419], [2.117, 8.838, 8.163], [7.311, 4.863, 5.074], [4.976, 3.59, 5.022], [1.847, 2.175, 7.366], [2.095, 8.552, 6.564], [9.132, 7.382, 9.091], [9.44, 7.039, 12.95], [7.475, 2.318, 11.387], [9.296, 1.217, 5.904], [5.126, 8.996, 14.971], [3.223, 3.363, 9.257], [4.357, 10.012, 8.663], [9.771, 6.56, 7.889], [7.715, 6.656, 9.414], [6.4, 3.652, 7.855], [5.002, 7.804, 5.812], [8.697, 2.614, 5.328], [9.095, 4.893, 11.47], [8.28, 0.032, 5.355], [7.264, 0.544, 9.427], [7.175, 10.374, 12.068], [3.153, 8.865, 10.715], [8.728, 0.05, 8.804], [3.146, 2.547, 13.486], [1.021, 5.499, 11.925], [6.719, 10.214, 5.759], [3.318, 1.574, 5.5], [5.481, 2.404, 7.284], [9.396, 0.526, 10.338], [7.846, 0.76, 10.949], [8.514, 4.124, 5.886], [2.529, 0.73, 9.833], [6.064, 8.851, 5.134], [6.048, 3.022, 10.87], [7.452, 5.78, 14.094], [1.253, 4.799, 7.596], [10.056, 6.173, 11.663], [6.316, 2.39, 22.154], [0.844, 7.479, 18.59], [7.781, 2.388, 23.547], [5.025, 9.257, 18.201], [10.147, 4.2, 20.303], [1.063, 5.891, 22.157], [1.063, 9.395, 22.154], [1.066, 2.394, 22.164], [9.039, 9.404, 21.956], [3.827, 7.644, 23.913], [7.631, 3.929, 19.624], [10.141, 2.447, 18.307], [4.797, 5.824, 18.197], [6.633, 4.136, 23.976], [3.79, 9.405, 21.958], [0.958, 0.819, 18.507], [0.527, 7.654, 16.489], [3.825, 4.142, 23.924], [5.203, 7.639, 22.448], [7.786, 5.887, 23.546], [7.608, 7.635, 19.686], [1.388, 7.643, 23.966], [9.041, 2.391, 21.965], [5.197, 0.641, 22.446], [6.049, 4.137, 18.307], [7.755, 0.801, 19.331], [0.106, 9.425, 18.306], [10.447, 0.644, 22.449], [4.891, 0.661, 20.382], [6.086, 7.491, 18.412], [3.834, 9.485, 19.854], [6.638, 7.638, 23.972], [3.514, 5.867, 19.862], [10.496, 2.61, 15.377], [7.786, 9.392, 23.543], [3.628, 2.352, 19.858], [10.292, 0.746, 20.285], [2.401, 4.108, 20.094], [2.535, 5.891, 23.543], [6.313, 9.39, 22.158], [2.534, 2.392, 23.551], [9.073, 4.142, 23.92], [2.234, 2.495, 18.157], [1.381, 0.64, 23.975], [2.46, 0.551, 19.835], [4.324, 1.461, 13.748], [6.858, 0.14, 15.662], [7.38, 5.779, 18.001], [9.072, 0.64, 23.921], [10.167, 7.482, 20.245], [4.934, 4.211, 20.206], [8.685, 5.81, 19.826], [6.63, 0.641, 23.972], [2.117, 5.796, 18.265], [3.823, 0.644, 23.92], [1.385, 4.144, 23.978], [10.45, 7.643, 22.444], [8.829, 2.291, 19.874], [1.178, 9.489, 16.047], [10.449, 4.14, 22.452], [2.465, 10.165, 17.325], [9.04, 5.893, 21.96], [9.077, 7.644, 23.913], [3.793, 5.888, 21.96], [2.534, 9.395, 23.541], [3.79, 2.396, 21.966], [5.198, 4.137, 22.451], [0.187, 0.729, 16.183], [6.314, 5.886, 22.161], [0.921, 4.095, 18.634], [4.945, 7.57, 20.255], [0.843, 4.203, 16.384], [4.935, 2.398, 18.321], [9.712, 2.64, 13.547], [1.886, 2.306, 14.472], [2.598, 2.555, 11.831], [7.119, 3.357, 14.072], [3.534, 5.671, 11.801], [8.756, 3.649, 15.788], [5.757, 3.769, 16.286], [5.133, 6.253, 10.277], [8.827, 9.499, 19.773], [0.018, 3.3, 11.547], [3.288, 4.706, 16.134], [7.62, 8.406, 14.19], [3.547, 6.912, 15.652], [4.896, 9.813, 12.132], [9.023, 5.982, 16.11], [10.042, 5.802, 18.327], [7.06, 8.109, 16.682], [2.483, 7.86, 19.677], [4.724, 0.73, 16.585]]}, "structure_after_r2SCAN": {"cell_angstrom": [10.5, 10.5, 29.0], "elements": "O O O O Si O Si O O O O O Si O O Si Si Si O Si Si O O O Si O Si O O Si O O O Si O O O O O Si Si O O Si O O O O O Si Si O O O O O O Si Si O Si O O O Si Si O O Si O O Si O Hf Hf O O O O O O O O O O O O Hf O O Hf Hf O O O Hf Hf O O Hf O Hf Hf O Hf Hf Hf Hf O O Hf O Hf O O O O O O O O O O Hf O O O O Hf Hf Hf Hf O O O O Hf O Hf O O Hf O O O O O O Ac Ac O O O Y Y Ac O O Ac Ac O O O Ac", "tags": "01001111001000010100011011110001001000001110110010001011111100011010110121211222221112211222122211121112112111222212111121112122211212222221211111111111111111111111", "positions_angstrom": [[7.958, 3.794, 7.382], [6.09, 8.554, 9.812], [5.118, 6.359, 5.082], [9.864, 5.05, 5.832], [2.924, 9.656, 9.341], [0.711, 3.188, 9.481], [6.5, 8.823, 15.355], [6.741, 7.168, 11.783], [9.252, 0.925, 7.534], [0.346, 1.408, 5.401], [3.527, 3.885, 13.656], [6.62, 9.999, 7.396], [1.799, 3.466, 8.345], [5.679, 4.941, 7.171], [5.818, 0.955, 5.223], [3.53, 7.788, 14.504], [1.825, 1.175, 6.078], [6.337, 6.947, 10.198], [1.164, 7.209, 6.289], [4.845, 2.131, 5.774], [5.746, 4.946, 5.538], [6.399, 3.608, 9.425], [4.822, 1.715, 10.559], [1.703, 10.051, 6.084], [3.211, 2.001, 10.297], [2.382, 8.978, 14.522], [7.523, 6.858, 13.165], [5.445, 3.899, 11.87], [5.318, 7.782, 7.412], [0.31, 5.913, 6.863], [3.46, 8.271, 5.737], [3.842, 7.324, 12.999], [8.858, 8.914, 8.563], [5.643, 9.071, 8.345], [9.864, 7.204, 10.471], [2.117, 8.838, 8.163], [7.311, 4.863, 5.074], [4.976, 3.59, 5.022], [1.847, 2.175, 7.366], [2.095, 8.552, 6.564], [9.049, 7.351, 9.076], [9.162, 6.74, 12.979], [7.393, 2.216, 11.38], [9.296, 1.217, 5.904], [4.883, 8.69, 14.878], [3.184, 3.35, 9.303], [4.357, 10.012, 8.663], [9.771, 6.56, 7.889], [7.611, 6.618, 9.262], [6.4, 3.652, 7.855], [5.002, 7.804, 5.812], [8.697, 2.614, 5.328], [8.839, 4.801, 11.258], [8.28, 0.032, 5.355], [7.242, 0.461, 9.43], [7.232, 10.224, 12.063], [3.121, 8.875, 10.702], [8.72, 0.042, 8.797], [3.077, 2.331, 13.402], [0.78, 5.334, 11.882], [6.719, 10.214, 5.759], [3.318, 1.574, 5.5], [5.481, 2.404, 7.284], [9.376, 0.598, 10.311], [7.811, 0.665, 10.961], [8.514, 4.124, 5.886], [2.44, 0.708, 9.706], [6.064, 8.851, 5.134], [5.987, 2.901, 10.781], [7.032, 5.566, 13.989], [1.253, 4.799, 7.596], [9.833, 6.01, 11.623], [5.802, 1.989, 21.87], [0.373, 7.109, 18.36], [7.267, 1.986, 23.262], [4.578, 8.848, 17.934], [9.672, 3.796, 20.035], [0.549, 5.489, 21.873], [0.549, 8.993, 21.869], [0.552, 1.992, 21.879], [8.525, 9.002, 21.672], [3.313, 7.243, 23.628], [7.162, 3.539, 19.418], [9.655, 2.052, 18.023], [4.33, 5.427, 17.974], [6.119, 3.734, 23.692], [3.276, 9.003, 21.673], [0.461, 0.401, 18.262], [0.187, 7.252, 16.237], [3.311, 3.741, 23.639], [4.689, 7.237, 22.163], [7.271, 5.486, 23.261], [7.093, 7.215, 19.489], [0.874, 7.242, 23.681], [8.527, 1.99, 21.68], [4.683, 0.239, 22.162], [5.568, 3.753, 18.159], [7.251, 0.427, 19.091], [-0.423, 9.02, 18.04], [9.933, 0.242, 22.164], [4.38, 0.243, 20.095], [5.633, 7.101, 18.145], [3.315, 9.096, 19.511], [6.124, 7.237, 23.688], [3.031, 5.507, 19.601], [10.302, 2.21, 15.111], [7.272, 8.99, 23.258], [3.112, 1.939, 19.588], [9.776, 0.341, 20.01], [1.926, 3.712, 19.838], [2.021, 5.489, 23.258], [5.798, 8.988, 21.873], [2.02, 1.99, 23.267], [8.559, 3.741, 23.635], [1.733, 2.072, 17.912], [0.867, 0.239, 23.691], [1.934, 0.179, 19.632], [4.32, 1.277, 13.593], [6.517, -0.095, 15.566], [6.92, 5.369, 17.75], [8.558, 0.238, 23.637], [9.661, 7.099, 19.984], [4.454, 3.824, 19.984], [8.198, 5.43, 19.54], [6.116, 0.239, 23.687], [1.639, 5.419, 18.052], [3.309, 0.242, 23.635], [0.871, 3.743, 23.693], [9.936, 7.242, 22.16], [8.354, 1.892, 19.592], [0.89, 9.058, 15.835], [9.935, 3.738, 22.167], [2.044, 9.602, 17.297], [8.526, 5.492, 21.676], [8.563, 7.243, 23.629], [3.279, 5.487, 21.676], [2.02, 8.994, 23.257], [3.276, 1.994, 21.681], [4.683, 3.735, 22.167], [-0.019, 0.333, 15.957], [5.8, 5.485, 21.876], [0.456, 3.697, 18.394], [4.448, 7.182, 19.979], [0.418, 3.876, 16.16], [4.419, 2.035, 18.091], [10.101, 2.197, 13.206], [2.014, 2.047, 14.6], [2.562, 2.364, 11.783], [6.394, 3.079, 14.054], [3.336, 5.412, 11.59], [8.502, 3.152, 15.258], [5.295, 3.407, 16.141], [4.992, 6.161, 10.083], [8.289, 9.099, 19.464], [-0.405, 3.085, 11.249], [2.874, 4.415, 15.956], [7.335, 8.198, 14.097], [3.235, 6.681, 15.576], [4.929, 9.529, 12.16], [8.807, 5.499, 15.794], [9.594, 5.428, 18.081], [6.828, 7.872, 16.621], [1.976, 7.451, 19.496], [4.232, 0.422, 16.276]]}, "run_times": ["melt and quench of 2 cells with the learned potential PET-MAD, 64 runs (164 atoms): 2,298 to 8,428 s each on 4 vCPUs (AMD EPYC, Intel Xeon).", "r²SCAN relaxation, 128 runs (164 atoms): 363 to 3,059 s each on 16 vCPUs (AMD EPYC, Intel Xeon).", "HSE06 single point, 4 runs (164 atoms): 1,008 to 1,417 s each on 16 vCPUs (AMD EPYC, Intel Xeon)."]}